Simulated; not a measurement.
{"formula": "SnGeS2", "space_group": "Pmm2", "property": "orbital make-up of the electronic states", "method": {"name": "r²SCAN, with Löwdin's projections of the states", "program": "our DFT code", "known_error": "In our tests on 61 crystals, our DFT code and VASP agreed within 0.05 eV on a centre and 1 point on a share nine times in ten, but another choice of orbitals often changes a share by 10 to 60% of itself, and typically moves a centre by 0.1 eV, or by 0.3 for an early metal's d and 0.7 for a metal's p."}, "notes": ["Our DFT code projects the states on free atoms' orbitals, made orthogonal by Löwdin's method, and our own script averages over energy, so counts and shares are approximate.", "A shell's centre is the mean energy of the middle 80% of its filled states, over all its element's atoms, and its marks are the means around their 10% and 90% points. Its count includes its share of the bonds, so a formally empty shell has one too.", "Energies are from the Fermi level, and states are counted down to −17 eV. A shell may have gaps between its marks, so its centre is a mean and needn't be a level. Weight in a distant band can pull a mark far out, and the centre too.", "Densities of states are of both spins, and are converged to about 5%, except beside narrow peaks and in dips. Those at the Fermi level are averaged over about 0.1 eV, so beside a steep edge they take in its tail.", "The rest of the states lies in shells that aren't named, such as most elements' outer s, or in no orbital, as between the atoms.", "These states are calculated without spin–orbit coupling, which would split Sn 5p."], "values": {"filled_shells": {"Sn 5s": {"electrons_per_atom": 1.9, "centre_eV": -6.12, "lower_mark_eV": -10.0, "upper_mark_eV": -1.1}, "Sn 5p": {"electrons_per_atom": 1.7, "centre_eV": null, "lower_mark_eV": null, "upper_mark_eV": -1.5}, "Ge 4s": {"electrons_per_atom": 1.9, "centre_eV": -7.61, "lower_mark_eV": -11.6, "upper_mark_eV": -1.9}, "Ge 4p": {"electrons_per_atom": 1.9, "centre_eV": null, "lower_mark_eV": null, "upper_mark_eV": -1.9}, "S 3p": {"electrons_per_atom": 4.5, "centre_eV": -4.1, "lower_mark_eV": -7.6, "upper_mark_eV": -1.7}}, "states_at_the_fermi_level_per_eV_per_atom": 0.022, "mean_states_per_eV_per_atom_in_ranges_from_the_fermi_level": {"−1.5 to 0 eV": 0.25, "−0.3 to 0 eV": 0.028, "0 to 0.3 eV": 0.025, "0 to 1.5 eV": 0.27}, "shares_at_the_fermi_level_percent": {"S 3p": 29, "Sn 5p": 24, "Sn 5s": 19, "Ge 4p": 16, "Ge 4s": 1, "the rest": 11}, "states_at_the_fermi_level_per_eV_per_atom_of_its_element": {"Sn 5s": 0.017, "Sn 5p": 0.021, "Ge 4s": 0.001, "Ge 4p": 0.014, "S 3p": 0.013}}, "structure": {"cell": {"a": 3.832, "b": 5.663, "c": 4.286}, "sites": [["Sn", "1a", 0, 0, 0], ["Ge", "1d", 0.5, 0.5, 0.4846], ["S", "1b", 0, 0.5, 0.116], ["S", "1c", 0.5, 0, 0.5549]], "relaxed_in": "r²SCAN", "starting_structure": "a calculated one from the Alexandria database"}, "ground_state": {"method": "r²SCAN", "program": "our DFT code", "energy_above_hull_meV_per_atom": 141, "magnetic_order": "none"}, "notes_on_the_results": {"notes": ["Part of Sn 5p lies far down, among the s bands, which pull its lower mark down to −14.1 eV, and can pull its centre too, which comes out at −5.44 eV, so neither is given as a value.", "Part of Ge 4p lies far down, among the s bands, which pull its lower mark down to −13.3 eV, and can pull its centre too, which comes out at −5.00 eV, so neither is given as a value.", "Within 1.5 eV of the Fermi level the density of states, per eV and atom and averaged over about 0.1 eV, is highest (0.61) at the upper end of that range. Within 1.5 eV of the Fermi level it is lowest (0.014) at −0.05 eV.", "The remaining notes are on the crystal's structure and ground state.", "Started from a learned potential's guess instead, DFT relaxes the crystal into another form, with space group Pmm2 and 26.66 Å³ per atom, which is 23 meV per atom lower.", "Another structure of this formula, one from OQMD in space group Pmc2_1, lies 105 meV per atom below the crystal."]}, "run_times": {"this_property": ["Our DFT code, r²SCAN single point with density of states (4 atoms, 504 k-points, 3,060-point k-mesh for the density of states): 76 s on 4 vCPUs (Intel Xeon)."]}}